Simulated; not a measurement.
{"formula": "Y2MgSe4", "space_group": "Fd-3m", "property": "electric field gradients and quadrupole couplings", "method": {"name": "r²SCAN+rVV10", "program": "dft", "known_error": "In our tests on 74 crystals, 83 quadrupole couplings of various elements lay typically 10% from the measured ones, and within 25% four times in five, though small ones can be far off."}, "notes": ["The gradients are for atoms at rest. Vzz is the tensor's principal value of largest size.", "The remaining notes are on the crystal's structure and ground state.", "The gap in r²SCAN+rVV10 is typically 20 to 30% too narrow, by our tests."], "values": {"sites": {"Y": {"Vzz_1e21_V_per_m2": 0.84, "asymmetry": 0.0}, "Mg": {"Vzz_1e21_V_per_m2": 0.0}, "Se": {"Vzz_1e21_V_per_m2": 6.76, "asymmetry": 0.0, "Vzz_axis": "along ⟨111⟩ (towards a neighbouring Mg)"}}}, "structure": {"origin_choice": 2, "cell": {"a": 11.588}, "sites": [["Y", "16c", 0, 0, 0], ["Mg", "8b", 0.375, 0.375, 0.375], ["Se", "32e", 0.2459, 0.2459, 0.2459]], "relaxed_in": "r²SCAN+rVV10", "starting_structure": "a calculated one from the Materials Project"}, "ground_state": {"method": "r²SCAN+rVV10", "program": "dft", "energy_above_hull_meV_per_atom": 7, "magnetic_order": "none"}, "notes_on_the_results": {"notes": ["Among the atoms of Se, Vzz lies along 4 different directions.", "By Löwdin's projections, Se's p orbital along the axis of Vzz holds 1.64 electrons, and the two across it 1.66 each on average. These counts move charge from anions to cations, so they compare only between sites with like neighbours, and to about 0.03 electron. In our tests an imbalance of under 0.2 electron followed the gradient poorly."]}, "run_times": {"this_property": ["r²SCAN+rVV10 single point with electric field gradients (14 atoms, 5×5×5 k-mesh): 9 s on 4 vCPUs (AMD EPYC).", "r²SCAN+rVV10 single point (14 atoms, 5×5×5 k-mesh): 13 s on 4 vCPUs (AMD EPYC).", "Together these used 88 vCPU-seconds."]}}